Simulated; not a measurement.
{"material": "amorphous SiO₂/largely crystalline HfO₂ with an oxide layer of 75% Ta and 25% Ce", "family": "dipole layers between amorphous silica and largely crystalline hafnia", "design": {"dopant": "Ce", "codopant": "Ta", "share": 75}, "added_cations_1e14_per_cm2": {"Ce": 1.81, "Ta": 5.44}, "method": "Learned potentials made this structure. NEP89 quenched the two films, and PET-MAD relaxed them, and then, with every mass set to 25 u, melted the middle of the stack at 5000 K, held it at 3200 K for 4.5 ps, cooled it to 1400 K in 9 ps and then to 100 K, and relaxed it. r²SCAN at 500 eV (PAW, Γ point, dipole correction) then relaxed it for up to 12 steps, towards 0.12 eV/Å. Atoms tagged 0 stayed where the potentials put them, and those tagged 2 moved as one body. The undoped stacks' and crystalline oxides' values were calculated beforehand in the DFT code, with the same PAW files. A threshold shift is the vacuum step of a blank, which is the same stack with a layer of HfO₂, less this stack's.", "check_against_measurements": "This method missed its check: for six elements, differences between mean shifts were 0.32 V off, where 0.25 was allowed and predicting no change gives 0.44. That supports a large change's direction, and not its size. The other quantities are unchecked. No measured shift was compared for Ce.", "limits": "There is no silicon channel, gate metal or fixed charge, and the layer was put at the interface by hand. The potentials have no explicit long-range electrostatics. PET-MAD's energies favour large dipoles more than r²SCAN's do, so it probably exaggerates differences between layers. The slab's free faces can set its gap. The melt's height is fixed by an assumed volume for each oxide, which the added thickness mostly repeats.", "note": "This is one small glass. Its step scatters from glass to glass by 0.6 to 1.2 V, depending on the layer, so only the mean of many is a prediction. A state's shares are as the DFT code divides it among the atoms, and another division would give other shares.", "zero_of_the_shifts": "The blank only adds HfO₂ to HfO₂, which should shift nothing, yet its vacuum step lies 0.26 ± 0.05 V from that of the stack with no layer, for an unknown cause. So the zero of these shifts is unsure by about that much, and those from the blank were mostly more negative than the measured ones.", "threshold_shift_of_all_cells_V": {"mean": -0.377, "standard_error": 0.063, "cells": 125, "mean_from_the_stack_with_no_layer": -0.113}, "r2SCAN": {"vacuum_step_hafnia_less_silica_eV": -1.536, "slab_gap_eV": 1.699, "highest_filled_state_shares": {"O": 0.94, "Si": 0.0, "Hf": 0.04, "Ce": 0.02, "Ta": 0.0}, "lowest_empty_state_shares": {"O": 0.05, "Si": 0.0, "Hf": 0.0, "Ce": 0.95, "Ta": 0.0}, "threshold_shift_V": 0.148, "largest_force_left_eV_per_angstrom": 0.077, "dopants": {"Ce": {"effective_coordination_number": 5.84, "oxygen_bond_angstrom": 2.254, "share_of_its_oxygens_on_Si": 0.09, "share_of_its_oxygens_on_Hf": 0.64}, "Ta": {"effective_coordination_number": 4.83, "oxygen_bond_angstrom": 1.934, "share_of_its_oxygens_on_Si": 0.21, "share_of_its_oxygens_on_Hf": 0.61}}, "Si_O_Si_bridges": 44, "oxygens_on_one_Si": 8, "O_O_bonds": 0}, "structure_from_the_learned_potentials": {"cell_angstrom": [10.5, 10.5, 30.0], "elements": "O O O Si O O Si Si O O O O O O Si O O Si Si O O O Si O O Si Si Si Si O O O Si Si O O O O O O O O O Si O Si O O O O O O Si Si Si O Si O Si O Si O O Si O Si Si O O O O O O O Hf O O O Hf O O O Hf O O O O Hf Hf Hf O Hf Hf Hf O Hf Hf O Hf O Hf Hf O O O Hf Hf O O O O O Hf O O O Hf O O O Hf Hf O Hf O Hf Hf O O O O O O O O O Hf O O O O O O O Ce O O O Ta O O O O Ta O O O O O O Ta Ta O Ce O Ta O O O O Ta", "tags": "001010111011001110000110000011110101011110001100110011000111111100001100212122211211121222112121112111212212211112122212222121111112221122221212111111111111111111111111111", "positions_angstrom": [[1.993, 1.491, 9.026], [4.124, 2.274, 7.629], [2.056, 7.255, 15.084], [9.264, 4.665, 6.104], [8.454, 8.925, 10.177], [5.684, 2.677, 5.597], [4.485, 9.99, 9.713], [4.976, 4.32, 12.621], [8.707, 0.827, 10.71], [8.797, 4.752, 7.659], [6.996, 8.574, 12.364], [0.504, 5.656, 9.587], [2.145, 7.383, 8.089], [10.11, 0.345, 8.781], [7.292, 5.409, 10.932], [2.362, 8.619, 12.722], [3.276, 3.607, 9.893], [0.971, 0.713, 8.018], [4.201, 2.12, 6.023], [4.209, 0.537, 5.661], [8.827, 8.846, 6.114], [5.335, 2.841, 12.071], [8.716, 10.324, 9.398], [0.707, 1.694, 6.735], [6.186, 9.282, 6.093], [2.077, 8.446, 6.856], [9.853, 7.606, 6.424], [4.667, 9.713, 6.482], [4.339, 1.578, 11.918], [4.361, 7.278, 14.075], [8.891, 5.236, 11.286], [6.828, 4.447, 9.67], [0.854, 7.152, 9.053], [10.141, 4.551, 10.421], [7.365, 2.613, 7.728], [6.251, 5.206, 12.141], [4.688, 10.034, 8.07], [3.031, 9.53, 10.317], [1.648, 2.999, 18.643], [0.964, 8.057, 10.393], [5.13, 10.097, 16.85], [10.065, 7.369, 8.05], [2.804, 2.816, 5.45], [7.881, 3.848, 8.646], [4.7, 0.922, 10.47], [9.707, 0.575, 11.994], [1.689, 9.894, 7.461], [1.978, 3.761, 7.727], [0.897, 3.908, 11.299], [7.017, 6.856, 10.329], [3.549, 8.567, 6.181], [7.71, 10.076, 8.117], [2.99, 8.198, 14.189], [2.508, 3.644, 11.337], [2.926, 2.761, 8.596], [8.186, 3.61, 5.431], [1.425, 3.113, 6.342], [5.69, 9.039, 10.182], [7.8, 9.182, 13.627], [0.631, 10.33, 11.603], [7.036, 8.385, 10.772], [9.97, 2.008, 12.738], [4.574, 0.65, 13.227], [1.76, 9.161, 11.297], [9.304, 6.249, 5.688], [7.235, 2.443, 6.106], [7.643, 9.903, 6.507], [7.726, 0.898, 5.815], [9.256, 3.447, 9.589], [3.453, 4.726, 12.115], [0.268, 4.088, 5.771], [0.856, 7.983, 5.872], [8.239, 4.8, 24.516], [8.69, 8.282, 20.588], [1.695, 3.047, 24.14], [4.312, 3.036, 18.917], [8.237, 1.3, 24.512], [0.223, 10.048, 22.755], [9.61, 8.297, 23.042], [6.804, 1.442, 20.682], [0.062, 7.393, 16.709], [0.221, 3.049, 22.753], [2.071, 6.57, 16.993], [2.338, 8.59, 17.441], [8.645, 2.343, 15.539], [2.946, 10.055, 22.557], [3.935, 8.295, 20.841], [1.696, 10.048, 24.142], [1.696, 6.546, 24.136], [6.946, 6.547, 24.144], [6.982, 2.337, 18.321], [0.298, 1.282, 19.082], [4.362, 8.3, 23.039], [8.007, 10.257, 20.408], [2.99, 8.3, 24.508], [5.326, 1.198, 19.276], [7.91, 6.316, 20.401], [3.224, 4.932, 16.244], [6.942, 3.047, 24.141], [8.345, 4.58, 16.801], [2.845, 3.04, 20.416], [8.112, 3.015, 20.404], [0.547, 1.299, 24.568], [4.807, 7.215, 16.818], [2.99, 4.797, 24.507], [9.609, 1.298, 23.041], [6.115, 8.381, 17.829], [5.798, 8.301, 24.569], [5.472, 3.047, 22.751], [9.604, 3.115, 18.982], [4.175, 1.353, 20.93], [1.618, 1.375, 20.623], [2.353, 3.135, 16.668], [2.948, 6.549, 22.553], [9.082, 10.499, 18.741], [5.474, 6.549, 22.754], [4.357, 1.297, 23.041], [0.549, 4.8, 24.566], [6.788, 4.538, 20.173], [8.197, 10.048, 22.558], [6.945, 10.048, 24.141], [9.608, 4.798, 23.041], [8.24, 8.298, 24.514], [5.115, 5.045, 18.972], [0.549, 8.295, 24.567], [2.522, 9.847, 20.553], [2.589, 6.672, 20.502], [0.938, 9.892, 19.264], [9.173, 6.083, 18.874], [9.388, 1.311, 20.896], [4.085, 4.826, 20.875], [8.196, 6.548, 22.558], [0.224, 6.547, 22.747], [5.798, 4.798, 24.566], [7.925, 8.09, 17.281], [9.285, 4.756, 20.943], [4.361, 4.798, 23.037], [5.796, 1.297, 24.567], [2.943, 3.043, 22.554], [2.988, 1.299, 24.517], [0.832, 4.833, 17.237], [8.194, 3.051, 22.557], [1.407, 8.22, 20.973], [5.476, 10.049, 22.748], [10.069, 8.354, 18.516], [6.103, 2.041, 15.437], [5.717, 4.487, 17.034], [1.08, 6.648, 18.977], [0.197, 4.794, 19.052], [6.26, 6.844, 19.258], [3.582, 0.081, 18.809], [1.368, 0.898, 17.21], [3.332, 9.608, 15.064], [2.902, 10.287, 17.002], [4.888, 4.381, 14.216], [8.889, 10.256, 13.113], [3.598, 1.571, 16.097], [2.803, 2.16, 11.974], [9.581, 4.742, 14.193], [8.642, 8.052, 14.375], [9.929, 2.985, 14.375], [4.966, 5.955, 15.355], [1.105, 2.898, 15.176], [8.858, 6.441, 15.675], [6.323, 9.837, 19.304], [7.139, 3.2, 16.669], [6.752, 6.162, 15.124], [1.477, 4.708, 20.508], [3.461, 6.127, 18.703], [6.663, 9.912, 14.568], [5.174, 0.49, 15.052]]}, "structure_after_r2SCAN": {"cell_angstrom": [10.5, 10.5, 30.0], "elements": "O O O Si O O Si Si O O O O O O Si O O Si Si O O O Si O O Si Si Si Si O O O Si Si O O O O O O O O O Si O Si O O O O O O Si Si Si O Si O Si O Si O O Si O Si Si O O O O O O O Hf O O O Hf O O O Hf O O O O Hf Hf Hf O Hf Hf Hf O Hf Hf O Hf O Hf Hf O O O Hf Hf O O O O O Hf O O O Hf O O O Hf Hf O Hf O Hf Hf O O O O O O O O O Hf O O O O O O O Ce O O O Ta O O O O Ta O O O O O O Ta Ta O Ce O Ta O O O O Ta", "tags": "001010111011001110000110000011110101011110001100110011000111111100001100212122211211121222112121112111212212211112122212222121111112221122221212111111111111111111111111111", "positions_angstrom": [[1.993, 1.491, 9.026], [4.124, 2.274, 7.629], [2.073, 7.156, 14.969], [9.264, 4.665, 6.104], [8.473, 8.906, 10.154], [5.684, 2.677, 5.597], [4.484, 9.994, 9.698], [4.992, 4.309, 12.556], [8.672, 0.814, 10.687], [8.797, 4.752, 7.659], [7.033, 8.528, 12.337], [0.523, 5.652, 9.579], [2.145, 7.383, 8.089], [10.11, 0.345, 8.781], [7.288, 5.43, 10.89], [2.35, 8.571, 12.657], [3.277, 3.613, 9.886], [0.971, 0.713, 8.018], [4.201, 2.12, 6.023], [4.209, 0.537, 5.661], [8.827, 8.846, 6.114], [5.354, 2.841, 11.985], [8.717, 10.312, 9.384], [0.707, 1.694, 6.735], [6.186, 9.282, 6.093], [2.077, 8.446, 6.856], [9.853, 7.606, 6.424], [4.667, 9.713, 6.482], [4.345, 1.588, 11.86], [4.37, 7.194, 13.945], [8.886, 5.276, 11.241], [6.818, 4.452, 9.65], [0.854, 7.152, 9.053], [10.142, 4.56, 10.41], [7.365, 2.613, 7.728], [6.257, 5.216, 12.105], [4.688, 10.034, 8.07], [3.033, 9.522, 10.293], [1.599, 2.906, 18.517], [0.938, 8.071, 10.372], [5.116, 10.03, 16.751], [10.065, 7.369, 8.05], [2.804, 2.816, 5.45], [7.881, 3.848, 8.646], [4.671, 0.948, 10.405], [9.704, 0.569, 11.947], [1.689, 9.894, 7.461], [1.978, 3.761, 7.727], [0.898, 3.92, 11.296], [6.99, 6.864, 10.268], [3.549, 8.567, 6.181], [7.71, 10.076, 8.117], [3.006, 8.117, 14.089], [2.507, 3.654, 11.325], [2.926, 2.761, 8.596], [8.186, 3.61, 5.431], [1.425, 3.113, 6.342], [5.707, 9.078, 10.193], [7.836, 9.156, 13.586], [0.635, 10.337, 11.564], [7.045, 8.383, 10.742], [9.957, 2.011, 12.655], [4.602, 0.615, 13.13], [1.755, 9.162, 11.258], [9.304, 6.249, 5.688], [7.235, 2.443, 6.106], [7.643, 9.903, 6.507], [7.726, 0.898, 5.815], [9.254, 3.448, 9.591], [3.463, 4.735, 12.091], [0.268, 4.088, 5.771], [0.856, 7.983, 5.872], [8.142, 4.683, 24.369], [8.64, 8.173, 20.442], [1.597, 2.93, 23.993], [4.258, 2.924, 18.757], [8.139, 1.184, 24.365], [0.126, 9.931, 22.608], [9.512, 8.18, 22.895], [6.74, 1.326, 20.545], [0.058, 7.287, 16.608], [0.124, 2.932, 22.606], [2.065, 6.47, 16.869], [2.322, 8.496, 17.304], [8.699, 2.256, 15.5], [2.849, 9.938, 22.41], [3.86, 8.185, 20.695], [1.598, 9.931, 23.996], [1.598, 6.43, 23.989], [6.849, 6.43, 23.997], [6.955, 2.236, 18.198], [0.253, 1.183, 18.931], [4.264, 8.183, 22.892], [7.952, 10.145, 20.264], [2.892, 8.183, 24.362], [5.284, 1.096, 19.139], [7.862, 6.204, 20.249], [3.232, 4.836, 16.144], [6.845, 2.93, 23.994], [8.345, 4.496, 16.722], [2.789, 2.926, 20.268], [8.053, 2.9, 20.255], [0.449, 1.182, 24.422], [4.752, 7.142, 16.708], [2.892, 4.68, 24.36], [9.512, 1.181, 22.894], [6.102, 8.285, 17.699], [5.701, 8.185, 24.422], [5.374, 2.93, 22.604], [9.56, 3.004, 18.839], [4.104, 1.244, 20.781], [1.548, 1.266, 20.48], [2.365, 3.025, 16.556], [2.851, 6.432, 22.406], [9.045, 10.387, 18.617], [5.377, 6.433, 22.607], [4.259, 1.18, 22.894], [0.451, 4.684, 24.419], [6.733, 4.432, 20.024], [8.1, 9.931, 22.411], [6.847, 9.931, 23.994], [9.51, 4.681, 22.894], [8.142, 8.181, 24.367], [5.073, 4.938, 18.841], [0.451, 8.178, 24.42], [2.464, 9.743, 20.398], [2.516, 6.563, 20.358], [0.928, 9.81, 19.064], [9.145, 5.986, 18.752], [9.322, 1.208, 20.752], [4.017, 4.705, 20.729], [8.099, 6.431, 22.411], [0.126, 6.43, 22.6], [5.7, 4.681, 24.419], [7.921, 7.994, 17.191], [9.209, 4.634, 20.802], [4.263, 4.681, 22.89], [5.698, 1.18, 24.42], [2.845, 2.927, 22.407], [2.891, 1.183, 24.37], [0.811, 4.726, 17.089], [8.096, 2.935, 22.41], [1.321, 8.123, 20.791], [5.378, 9.932, 22.601], [10.058, 8.252, 18.414], [6.134, 1.992, 15.289], [5.712, 4.404, 16.923], [1.05, 6.527, 18.834], [0.155, 4.684, 18.892], [6.223, 6.74, 19.105], [3.555, -0.025, 18.681], [1.383, 0.834, 17.062], [3.356, 9.52, 14.952], [2.898, 10.186, 16.872], [4.918, 4.294, 14.151], [8.908, 10.249, 13.078], [3.625, 1.482, 15.975], [2.815, 2.174, 11.966], [9.572, 4.676, 14.12], [8.688, 8.03, 14.322], [9.952, 2.926, 14.316], [4.949, 5.885, 15.254], [1.164, 2.827, 15.031], [8.856, 6.359, 15.567], [6.277, 9.72, 19.172], [7.147, 3.119, 16.562], [6.74, 6.113, 15.048], [1.403, 4.595, 20.374], [3.426, 6.033, 18.582], [6.689, 9.852, 14.53], [5.188, 0.443, 14.952]]}, "run_times": ["melt and quench of 2 cells with the learned potential PET-MAD, 64 runs (171 atoms): 2,213 to 5,624 s each on 4 vCPUs (AMD EPYC, Intel Xeon).", "r²SCAN relaxation, 128 runs (171 atoms): 453 to 12,162 s each on 16 vCPUs (AMD EPYC, Intel Xeon).", "HSE06 single point, 4 runs (171 atoms): 829 to 1,451 s each on 16 vCPUs (Intel Xeon)."]}